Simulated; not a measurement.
{"formula": "SrCa2", "space_group": "I4/mmm", "property": "plasma frequency and Fermi velocity", "method": {"name": "r²SCAN", "program": "The DFT code and BoltzTraP2 26.3.1", "known_error": "In our tests on 28 metals, its plasma frequencies missed the measured ones by 13% in the median and were mostly too high, most of all in the magnets Fe and FeSn, at 1.7 and 2.6 times the measured."}, "notes": ["BoltzTraP2 interpolated the bands from 6664 irreducible k-points. The sums over the Fermi surface are at 300 K, without spin–orbit coupling. The plasma frequency is Drude's, unscreened. All electrons are taken to have one mean free path λ, which isn't calculated. Correlations that make electrons heavier are left out.", "These are the figures of the magnetic order that is given, and can change much with that order."], "caution": "The crystal's structure or ground state is in some doubt; see the notes after the results.", "structure": {"cell": {"a": 4.075, "c": 17.132}, "sites": [["Sr", "2a", 0, 0, 0], ["Ca", "4e", 0, 0, 0.3277]], "relaxed_in": "r²SCAN", "starting_structure": "a calculated one from the Alexandria database"}, "values": {"plasma_frequency_eV": 3.87, "rms_fermi_velocity_1e5_m_per_s": 4.46, "resistivity_times_mean_free_path_1e-16_ohm_m2": 15.6, "lowest_plasma_frequency_eV": 3.72, "highest_plasma_frequency_eV": 3.95, "resistivity_times_mean_free_path_along_best_axis_1e-16_ohm_m2": 15.0, "resistivity_times_mean_free_path_along_worst_axis_1e-16_ohm_m2": 16.8}, "ground_state": {"method": "r²SCAN", "program": "dft", "energy_above_hull_meV_per_atom": 22, "magnetic_order": "ferromagnetic", "kind_of_order_is_decided_in_this_method": false}, "notes_on_the_results": {"notes": ["The plasma frequency is 3.95 eV in the ab plane and 3.72 along c, with a root mean square of 3.87.", "The resistivity times λ is 15.0 × 10⁻¹⁶ Ω m² in the ab plane and 16.8 along c, with a harmonic mean of 15.6.", "The mean plasma frequency is 2.67 eV for the majority spin and 2.81 eV for the minority spin, which add in squares. In these sums the two spins have 0.64 and 0.73 states per eV and atom, with root-mean-square velocities of 4.49 and 4.44 × 10⁵ m/s. With one relaxation time, the current's spin polarisation is 5%, in favour of the minority spin.", "The remaining notes are on the crystal's structure and ground state.", "The magnetic order is undecided, since the lowest states are too close to rank with confidence. DFT often gives a metal weak moments that the real one lacks, so this one's may not be real."]}, "run_times": {"this_property": ["r²SCAN single point with band energies (3 atoms, 1,600 k-points, bands at 60 k-points, spin-polarised): 57 s on 4 vCPUs (AMD EPYC).", "r²SCAN single point with band energies, 12 runs (3 atoms, 1,600 k-points, spin-polarised): from 16 s (bands at 320 k-points) to 38 s (bands at 2,222 k-points) on 16 vCPUs (AMD EPYC), summing to 5.1 min.", "BoltzTraP2, band interpolation and Boltzmann transport, 5 runs (3 atoms, 9 bands): from 6 s (60 irreducible k-points) to 33 s (2,208 irreducible k-points) on 4 vCPUs (AMD EPYC), summing to 62 s.", "BoltzTraP2, band interpolation and Boltzmann transport (3 atoms, 9 bands, 6,664 irreducible k-points): 3.4 min on 32 vCPUs (Intel Xeon).", "Together these used 3.3 vCPU-hours."]}}